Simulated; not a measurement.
{"title": "Diffusion of C through IrSi, as an interstitial", "series": ["C in silicides, between the sites", "Light impurities in IrSi, between the sites"], "method": "Plane-wave PAW DFT in VASP 6.6.1, in a neutral periodic cell of the ideal crystal, of fixed size, with no spin–orbit coupling. The supercells have no spin, though PBEsol tested the guest's main structures for a moment. The learned potentials PET-OMat-S 1.0 and PET-MAD-S 1.6 proposed structures and shaped the optimiser's steps, and give none of the values. r²SCAN relaxed them with quicker settings: a coarse 2×2×2 k-mesh, a smearing of 0.2 eV, a cutoff of 400 eV, and softer PAW datasets, some with fewer semicore shells. Those also gave the guest's force constants, by central differences with the host held still. Its final energies are single points at 500 eV, with the recommended or harder datasets, on a 5×5×5 mesh in the coarse mesh's density (Harris's energy), extrapolated from a smearing of 0.1 eV to none. For those each structure was given any symmetry that it had within 0.1 Å, and stretched to those datasets' lattice, which was relaxed at 800 eV. r²SCAN+rVV10, PBEsol and RPBE gave single points at those structures on the coarse mesh, stretched to each one's own lattice (for r²SCAN+rVV10 only to first order, by the pressure), and take r²SCAN's correction for the mesh and its force constants. Each relaxed its own gases and elements.", "search": "Between them the potentials found 26 forms and tried 128 paths. r²SCAN's runs on those that could matter numbered 40 for single points, 1 for relaxations and 4 for searches for saddles. Each new saddle that converged was followed down to its ends. Twenty random cases were searched again, harder and from another seed but with the same potentials. They gave no path that was over 0.02 eV (1%) lower. The guest may push out a host atom that stays near, but the crystal has no other defect. In a real film, grain boundaries are often much faster than the lattice.", "definitions": "A migration barrier is the highest saddle of the lowest path found on which the guest can travel without end in those directions, over its lowest form. Directions are on the conventional cell's three axes. The diffusivity is a lone interstitial's, from harmonic transition-state theory for each hop found, summed over the crystal's network of them. It counts only the guest's own vibrations, and leaves out the host's, tunnelling, recrossing, expansion, melting and changes of phase. The theory fails where a barrier is under a few kT, and an error of 0.1 eV is 0.75 decades at 400 °C. The activation energy and D₀ are those of the tangent to ln D against 1/kT. The permeability is the interstitials' steady flux times a film's thickness, with 1 bar of each named gas on one side and no guest on the other. It assumes a dilute solution, surfaces in equilibrium with the gases, and that no compound of the guest forms, so under a reactive gas it's only a coefficient, to be scaled down to the guest's real activity. A relaxation volume is the defect's swelling of the crystal at a fixed shape: the rise in the cell's pressure times its volume, over the bulk modulus for an even scaling of the perfect crystal. A free crystal's can differ much where the crystal is anisotropic or its atoms shift under pressure, and a small one even in sign. The strain energy is roughly what the even swelling would release, and hasn't been taken off.", "known_errors": "The main method was set against measurements of B, C, N or O in compounds: 1 of its activation energies was off by 8% (0.17 eV too high). That had too few cases for a verdict. Any other quantity here is unchecked. In tests, a still finer mesh moved barriers by up to 0.04 eV (3%) in eight cases, harder datasets at 600 eV by up to 0.01 eV (1%) in six, and a self-consistent density by as much in five. The fine mesh's own correction can be 0.2 eV (about 10%), so the path that the coarse one chose may not be quite the lowest. The cell's size wasn't tested. Relaxation volumes come from the coarse mesh, and were up to 12% off for five interstitials, and probably about 20% for copper's vacancy, though one doubtful test gave 50%. A hop that seemed to lie well under the highest had only one single point, which can miss its top.", "host": {"name": "IrSi", "structure": "MnP type", "space_group": "Pnma (62)", "r²SCAN lattice constants, Å": [5.548, 3.262, 6.273], "r²SCAN bulk modulus, under a uniform stretch with no relaxation, GPa": 263, "supercell": "96 sites, about 12 Å or more from their images", "formation energy, eV per atom": {"r²SCAN": -0.74, "r²SCAN+rVV10": -0.74, "PBEsol": -0.74, "RPBE": -0.68}, "r²SCAN mean Bader charges, e": {"Ir": -1.24, "Si": 1.24}}, "traps": "In r²SCAN, the Ir vacancy binds this guest by 0.52 eV. In r²SCAN, the Si vacancy binds this guest by 1.86 eV. Such traps lower the effective diffusivity, but not the steady permeation by interstitials.", "values": {"migration barrier within the (1 0 0) plane, eV": {"static": {"r²SCAN": 1.6, "r²SCAN+rVV10": 1.6, "PBEsol": 1.47, "RPBE": 1.42}, "with zero-point energies": {"r²SCAN": 1.57, "r²SCAN+rVV10": 1.58, "PBEsol": 1.45, "RPBE": 1.4}}, "migration barrier in all three dimensions, eV": {"static": {"r²SCAN": 1.61, "r²SCAN+rVV10": 1.61, "PBEsol": 1.48, "RPBE": 1.47}, "with zero-point energies": {"r²SCAN": 1.57, "r²SCAN+rVV10": 1.58, "PBEsol": 1.45, "RPBE": 1.44}}, "agreement": "r²SCAN, r²SCAN+rVV10, PBEsol and RPBE put the lowest static barrier from 1.42 to 1.60 eV, a spread of 11% of r²SCAN's value.", "diffusivity in the fastest direction": {"direction, in r²SCAN at 400 °C": "along [0 0 1]", "log₁₀ D, with D in m²/s": {"100 °C": {"r²SCAN": -27.2, "r²SCAN+rVV10": -27.3, "PBEsol": -25.8, "RPBE": -24.9}, "400 °C": {"r²SCAN": -17.7, "r²SCAN+rVV10": -17.8, "PBEsol": -17.0, "RPBE": -16.4}, "800 °C": {"r²SCAN": -13.3, "r²SCAN+rVV10": -13.4, "PBEsol": -12.9, "RPBE": -12.5}}, "activation energy at 400 °C, eV": {"r²SCAN": 1.57, "r²SCAN+rVV10": 1.58, "PBEsol": 1.47, "RPBE": 1.4}, "log₁₀ D₀ at 400 °C, with D₀ in m²/s": {"r²SCAN": -5.9, "r²SCAN+rVV10": -6.0, "PBEsol": -6.0, "RPBE": -6.0}}, "diffusivity in the slowest direction": {"direction, in r²SCAN at 400 °C": "along [0 1 0]", "log₁₀ D, with D in m²/s": {"100 °C": {"r²SCAN": -27.7, "r²SCAN+rVV10": -27.8, "PBEsol": -26.1, "RPBE": -25.7}, "400 °C": {"r²SCAN": -18.1, "r²SCAN+rVV10": -18.2, "PBEsol": -17.3, "RPBE": -17.0}, "800 °C": {"r²SCAN": -13.7, "r²SCAN+rVV10": -13.7, "PBEsol": -13.2, "RPBE": -13.0}}, "activation energy at 400 °C, eV": {"r²SCAN": 1.59, "r²SCAN+rVV10": 1.6, "PBEsol": 1.46, "RPBE": 1.44}, "log₁₀ D₀ at 400 °C, with D₀ in m²/s": {"r²SCAN": -6.2, "r²SCAN+rVV10": -6.2, "PBEsol": -6.3, "RPBE": -6.2}}, "log₁₀ of the permeability in the fastest direction, in atoms m⁻¹ s⁻¹": {"under CH₄ and H₂": {"100 °C": {"r²SCAN": -40.3, "r²SCAN+rVV10": -39.3, "PBEsol": -39.2, "RPBE": -37.3}, "400 °C": {"r²SCAN": -9.9, "r²SCAN+rVV10": -9.4, "PBEsol": -9.4, "RPBE": -8.3}, "800 °C": {"r²SCAN": 4.4, "r²SCAN+rVV10": 4.8, "PBEsol": 4.7, "RPBE": 5.4}}}}, "the lowest form, in r²SCAN": {"form": "The guest lies 1.61 Å from the nearest site, which is one of Si.", "guest's nearest atoms' distances, Å": {"Ir": [1.94, 1.94, 2.05], "Si": [1.95, 2.32]}, "guest's Bader charge, e": -1.03, "guest's Bader volume, Å³": 9.2, "quanta of the guest's vibrations, meV": [47, 68, 103], "relaxation volume, Å³": 9.2, "strain energy of the fixed cell, eV": 0.05, "atoms around the guest (x y z from it, Å)": "Ir 0.19 -1.86 -0.55; Ir 0.19 1.86 -0.55; Si -1.93 0.00 0.27; Ir 0.14 0.00 2.04; Si 1.24 0.00 -1.96; Si 2.02 -1.71 1.20; Si 2.02 1.71 1.20; Ir -2.58 1.80 -1.10; Ir -2.58 -1.80 -1.10; Si -0.83 1.69 -2.83; Si -0.83 -1.69 -2.83"}, "the highest saddle for travel within the (1 0 0) plane, in r²SCAN": {"on a hop in which": "the guest moves 2.75 Å", "form": "The guest lies 1.33 Å from the nearest site, which is one of Ir.", "guest's nearest atoms' distances, Å": {"Si": [1.89, 1.96], "Ir": [1.9, 2.08]}, "guest's Bader charge, e": -1.39, "guest's Bader volume, Å³": 10.3, "quanta of the guest's vibrations across the path, meV": [71, 95], "relaxation volume, Å³": 10.1, "strain energy of the fixed cell, eV": 0.06, "atoms around the guest (x y z from it, Å)": "Si -1.53 -0.95 -0.58; Ir -0.63 1.19 1.34; Si 0.53 0.57 -1.79; Ir 1.97 0.51 0.45; Si 1.22 -1.08 1.98; Ir -0.51 -2.57 0.96; Si -1.60 2.39 -0.48; Si 0.48 -2.65 -1.26; Ir -0.56 -1.24 -2.91; Ir 2.22 -1.11 -2.19; Si 1.28 2.45 1.92; Ir -3.29 0.69 0.45; Ir 2.25 -2.62 0.45"}, "the highest saddle for travel in all three dimensions, in r²SCAN": {"on a hop in which": "the guest moves 0.97 Å", "form": "The guest lies 1.09 Å from the nearest site, which is one of Si. Site with no atom of its own within 0.7 Å: Si (1.1 Å from the guest). An atom of Si (1.8 Å from the guest) lies off the sites, or shares one.", "guest's nearest atoms' distances, Å": {"Si": [1.79, 1.92, 1.92], "Ir": [2.01]}, "guest's Bader charge, e": -1.93, "guest's Bader volume, Å³": 11.8, "quanta of the guest's vibrations across the path, meV": [65, 83], "relaxation volume, Å³": 8.8, "strain energy of the fixed cell, eV": 0.05, "atoms around the guest (x y z from it, Å)": "Si 1.43 0.00 1.09; Si -1.09 1.58 -0.17; Si -1.09 -1.58 -0.17; Ir -0.02 0.00 -2.01; Ir -0.09 -1.76 2.17; Ir -0.09 1.76 2.17; Ir 2.70 0.00 -1.17; Ir -2.84 0.00 -1.20; Si -1.79 0.00 2.95; Si 0.92 -3.28 0.56; Si 0.92 3.28 0.56"}, "path": {"about": "These hops can be repeated without end, with any steps between forms that differ by under 0.35 Å, which are taken to have no barrier and aren't listed. Energies here are r²SCAN's with the quicker settings, which can be 0.1 eV or more off, over form A, which is the lowest. A form with no energy wasn't fully relaxed in DFT, and its shape may be a learned potential's.", "forms": {"A": {"energy, eV": 0.0, "form": "The guest lies 1.61 Å from the nearest site, which is one of Si.", "guest's nearest atoms' distances, Å": {"Ir": [1.94, 1.94, 2.05], "Si": [1.95, 2.32]}}, "B": {"energy, eV": null, "form": "The guest lies 1.01 Å from the nearest site, which is one of Si. Site with no atom of its own within 0.7 Å: Si (1.0 Å from the guest). An atom of Si (1.8 Å from the guest) lies off the sites, or shares one.", "guest's nearest atoms' distances, Å": {"Si": [1.77, 2.08, 2.08], "Ir": [2.19, 2.2, 2.23]}}, "C": {"energy, eV": null, "form": "The guest lies 1.15 Å from the nearest site, which is one of Si.", "guest's nearest atoms' distances, Å": {"Si": [1.81, 1.97, 1.97], "Ir": [1.94]}}, "D": {"energy, eV": null, "form": "The guest lies 0.74 Å from the nearest site, which is one of Si. Site with no atom of its own within 0.7 Å: Si (0.7 Å from the guest). An atom of Si (1.8 Å from the guest) lies off the sites, or shares one.", "guest's nearest atoms' distances, Å": {"Si": [1.77], "Ir": [1.92, 1.96]}}}, "hops": [{"from": "A", "to": "B", "in which": "the guest moves 2.01 Å", "top, eV": 1.34}, {"from": "B", "to": "C", "in which": "the guest moves 0.97 Å", "top, eV": 1.52}, {"from": "C", "to": "D", "top, eV": null, "note": "No saddle was shown to join these forms. The path is a learned potential's or a straight one, which DFT checked only by single points."}, {"from": "D", "to": "A", "in which": "the guest moves 1.88 Å and an atom of Si moves 1.03 Å", "top, eV": 1.53}]}, "run_times": ["a perfect crystal, relaxed in r²SCAN in VASP, 5 runs (1 to 8 atoms): 68 to 867 s each on 32 vCPUs (AMD EPYC, Intel Xeon).", "a perfect crystal, relaxed in PBEsol in VASP, 4 runs (1 to 8 atoms): 35 to 683 s each on 32 vCPUs (AMD EPYC).", "a perfect crystal, relaxed in RPBE in VASP, 4 runs (1 to 8 atoms): 33 to 605 s each on 32 vCPUs (AMD EPYC, Intel Xeon).", "a perfect crystal, relaxed in r²SCAN+rVV10 in VASP, 4 runs (1 to 8 atoms): 68 to 1,125 s each on 32 vCPUs (AMD EPYC).", "a reference gas, relaxed in r²SCAN in VASP, with its vibrations, 2 runs (2 to 5 atoms): 197 to 443 s each on 16 vCPUs (AMD EPYC).", "a reference gas, relaxed in PBEsol in VASP, with its vibrations, 2 runs (2 to 5 atoms): 195 to 223 s each on 16 vCPUs (AMD EPYC).", "a reference gas, relaxed in RPBE in VASP, with its vibrations, 2 runs (2 to 5 atoms): 90 to 269 s each on 16 vCPUs (AMD EPYC, Intel Xeon).", "a reference gas, relaxed in r²SCAN+rVV10 in VASP, with its vibrations, 2 runs (2 to 5 atoms): 550 to 2,214 s each on 16 vCPUs (AMD EPYC).", "single points in r²SCAN and r²SCAN+rVV10 in VASP, with Bader charges by critic2, and r²SCAN's levels on the fine mesh, 6 runs (96 to 97 atoms): 1,524 to 4,591 s each on 32 vCPUs (AMD EPYC, Intel Xeon).", "a PBEsol single point in VASP, on the coarse mesh, 6 runs (96 to 97 atoms): 367 to 424 s each on 16 vCPUs (AMD EPYC).", "a RPBE single point in VASP, on the coarse mesh, 6 runs (96 to 97 atoms): 437 to 559 s each on 16 vCPUs (AMD EPYC, Intel Xeon).", "a search for forms and paths with the learned potential PET-OMat-S 1.0, which only proposes structures (97 atoms): 984 s on 8 vCPUs (AMD EPYC).", "a search for forms and paths with the learned potential PET-MAD-S 1.6, which only proposes structures (97 atoms): 2,529 s on 8 vCPUs (AMD EPYC).", "the choice of the next runs, with any further paths from the learned potential PET-OMat-S 1.0, 4 runs: 2 s each on 4 vCPUs (AMD EPYC).", "a r²SCAN single point in VASP, to screen a proposed structure, 40 runs (97 atoms): 313 to 833 s each on 16 vCPUs (AMD EPYC, Intel Xeon).", "a r²SCAN relaxation in VASP, with the guest's force constants (97 atoms): 2,317 s on 32 vCPUs (AMD EPYC).", "a r²SCAN search for a saddle in VASP, with the guest's force constants and a descent to its ends, 4 runs (97 atoms): 3,423 to 9,750 s each on 32 vCPUs (AMD EPYC).", "PBEsol single points in VASP, with and without spin, 2 runs (97 atoms): 1,055 to 1,358 s each on 16 vCPUs (AMD EPYC, Intel Xeon)."]}